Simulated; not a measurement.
{"formula": "ZnH2Cl2", "space_group": "P4_2/mmc", "property": "spin–orbit splittings at the band edges", "method": {"name": "r²SCAN with spin–orbit coupling", "program": "dft", "known_error": "In our tests on 11 semiconductors with no atom heavier than tellurium, r²SCAN's split-off energies were typically 5% under the measured ones (in Carrier and Wei, arXiv:cond-mat/0403409), while its gaps are usually too narrow, and its spin splittings have had only one test against measurement (Sakano et al., arXiv:1205.3005)."}, "notes": ["The bands, and so the gap, were made self-consistent with spin–orbit coupling, with no atom moved.", "The crystal has an inversion, which with time reversal keeps every level twofold, so no band's spins are split.", "The remaining notes are on the crystal's structure and ground state.", "The gap in r²SCAN+rVV10 is typically 20 to 30% too narrow, by our tests."], "values": {"r²SCAN_gap_without_the_coupling_eV": 5.23, "r²SCAN_gap_with_the_coupling_eV": 5.2, "valence_top_at": "Γ", "conduction_bottom_at": "Γ", "valence_spin_splitting_meV": 0, "valence_spin_splitting_coefficient_α_eV_Å": 0, "conduction_spin_splitting_meV": 0, "conduction_spin_splitting_coefficient_α_eV_Å": 0}, "structure": {"cell": {"a": 3.668, "c": 13.462}, "sites": [["Zn", "2e", 0, 0, 0.25], ["H", "4k", 0.1015, 0.5, 0.5], ["Cl", "4i", 0, 0.5, 0.15]], "relaxed_in": "r²SCAN+rVV10", "starting_structure": "a calculated one from the Alexandria database"}, "ground_state": {"method": "r²SCAN+rVV10", "program": "dft", "energy_above_hull_meV_per_atom": 6, "magnetic_order": "none"}, "notes_on_the_results": {"notes": ["Without the coupling, neither edge is a threefold level that lies clear of the other bands, so no split-off energy is given.", "The remaining notes are on the crystal's structure and ground state.", "The crystal's relaxation began in space group C2/c with 10 atoms in the primitive cell, and ended within 0.03 Å of the higher symmetry of space group P4_2/mmc."]}, "run_times": {"this_property": ["r²SCAN single point, 2 runs (10 atoms): 5 s (50 k-points) and 9 s (196 k-points) on 4 vCPUs (AMD EPYC).", "r²SCAN single point with band energies, 2 runs (10 atoms, 50 k-points): 6 s (bands at 20 k-points) and 8 s (bands at 86 k-points) on 4 vCPUs (AMD EPYC).", "r²SCAN+SOC single point with band energies (10 atoms, 50 k-points, with a search for the band edges over many further k-points): 8 s on 16 vCPUs (AMD EPYC).", "Together these used 4.0 vCPU-minutes."]}}